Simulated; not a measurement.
{"formula": "TbSb", "space_group": "Fm-3m", "property": "surface energy and work function", "of": {"face": "(1 1 0)", "termination": "TbSb, with TbSb at 2.19 Å beneath it as cut"}, "method": {"name": "r²SCAN+rVV10 on a slab", "program": "our DFT code", "known_error": "In our r²SCAN tests, work functions were 0.2 eV too low on average and up to 0.7 (37 faces of 16 crystals), and five elements' mean surface energies within 21% of measurement; compounds' are untested."}, "notes": ["The surface stress is rough: in our test on one face of a metal, it went from 0.8 to 1.9 N/m with the mesh and the thickness.", "The cut breaks 14.8 Tb–Sb (3.09 Å) bonds per nm², for the two new faces together.", "The slab is bare and stoichiometric. A learned potential (PET-OMat) chose its cut and starting positions, from which r²SCAN+rVV10 relaxed it. A reconstruction may have been missed, and no other thickness was tried.", "The values leave out spin–orbit coupling.", "The remaining notes are on the crystal's structure and ground state.", "Tb is calculated as trivalent, with its 4f electrons held in the core, so their moment and levels are left out. Its PAW file is pslibrary's, regenerated with an added f projector that was set by agreement with VASP.", "The ground state's values with spin–orbit coupling are our DFT code's without it, plus the changes that VASP finds in r²SCAN, since our DFT code can't add it with our PAW files that hold 4f electrons in the core."], "structure": {"cell": {"a": 6.185}, "sites": [["Tb", "4a", 0, 0, 0], ["Sb", "4b", 0.5, 0.5, 0.5]], "relaxed_in": "r²SCAN+rVV10", "starting_structure": "a measured one from the Crystallography Open Database", "slab": {"atoms": 14, "thickness_A": 15.3, "surface_cell": {"a": 4.37, "b": 6.18, "gamma": 90.0}}}, "values": {"surface_energy_J_per_m2": 1.34, "work_function_eV": 4.08, "tensile_surface_stress_averaged_over_directions_N_per_m": 1.2, "outer_atoms_move_out_from_slab_middle_A": {"Tb": -0.21, "Sb": 0.17}}, "ground_state": {"method": "r²SCAN+rVV10", "program": "our DFT code", "energy_above_hull_meV_per_atom": 0, "magnetic_order_without_4f_moments": "none"}, "notes_on_the_results": {"notes": ["Another cut of this face gives 1.13 J/m²."]}, "run_times": {"this_property": ["The learned potential PET-OMat, first guess at the structure, which DFT may not use (2 atoms): 9 s on 4 vCPUs (AMD EPYC).", "The learned potential PET-OMat, screening and relaxations of candidate slabs, 3 runs (at most 112 atoms): from 18 s (1 face) to 33 s (8 faces) on 16 vCPUs, summing to 69 s.", "Our DFT code, r²SCAN+rVV10 relaxation in a fixed cell, 5 runs (cell with vacuum): from 10 s (10 atoms, 81 k-points, 4 steps) to 47 s (28 atoms, 30 k-points, 4 steps) on 16 vCPUs (AMD EPYC), summing to 2.1 min.", "Our DFT code, r²SCAN+rVV10 single point, 5 runs: from 27 s (2 atoms, 3,549 k-points) to 76 s (4 atoms, 1,976 k-points) on 4 vCPUs (AMD EPYC), summing to 4.0 min.", "Our DFT code, r²SCAN+rVV10 single point, 4 runs (cell with vacuum): from 18 s (14 atoms, 117 k-points) to 48 s (16 atoms, 104 k-points) on 16 vCPUs (AMD EPYC), summing to 2.3 min.", "Together these used 1.8 vCPU-hours.", "These runs were for 5 cuts of its faces together."]}}